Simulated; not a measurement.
{"formula": "BaGa4Se7", "space_group": "Pc", "property": "surface energy and band edges", "of": {"face": "(0 1 1)", "terminations": ["Ga, with Ga at 0.58 Å and Se at 0.93 Å beneath it as cut", "BaSe, with Ga at 0.24 Å beneath it as cut"]}, "method": {"name": "r²SCAN+rVV10 on a slab, with HSE06 for the band edges that are marked so", "program": "dft", "known_error": "We haven't tested such a face's values against measurement."}, "notes": ["The surface stress is rough: in our test on one face of a metal, it went from 0.8 to 1.9 N/m with the mesh and the thickness.", "The slab's two sides differ, so its energy and stress are their means, and any pair of numbers is in the order of the terminations.", "The slab is bare and stoichiometric. A learned potential (PET-OMat) chose its cut and starting positions, from which r²SCAN+rVV10 relaxed it, with its middle held. A reconstruction may have been missed.", "The remaining notes are on the crystal's structure and ground state.", "The gap in r²SCAN+rVV10 is typically 20 to 30% too narrow, by our tests."], "caution": "Some of these results are doubtful; see the notes after them.", "values": {"mean_surface_energy_J_per_m2": 0.62, "ionisation_energy_eV": null, "electron_affinity_eV": null, "mean_tensile_surface_stress_averaged_over_directions_N_per_m": 0.3, "outer_atoms_move_out_from_slab_middle_A": [{"Ga": -0.87}, {"Ba": -0.6, "Se": -0.05}]}, "structure": {"cell": {"a": 7.648, "b": 6.523, "c": 14.711, "beta": 121.09}, "sites": [["Ba", "2a", 0, 0.1457, 0], ["Ga", "2a", 0.0737, 0.3431, 0.3194], ["Ga", "2a", 0.3287, 0.1359, 0.8219], ["Ga", "2a", 0.558, 0.3351, 0.3059], ["Ga", "2a", 0.5669, 0.4896, 0.0471], ["Se", "2a", 0.2387, 0.3928, 0.5048], ["Se", "2a", 0.2366, 0.481, 0.7373], ["Se", "2a", 0.4673, 0.0097, 0.2231], ["Se", "2a", 0.5622, 0.1339, 0.0082], ["Se", "2a", 0.7492, 0.4696, 0.7429], ["Se", "2a", 0.7826, 0.3514, 0.4929], ["Se", "2a", 0.9968, 0.0041, 0.7672]], "relaxed_in": "r²SCAN+rVV10", "starting_structure": "a measured one from the Crystallography Open Database", "slab": {"atoms": 72, "thickness_A": 17.4, "surface_cell": {"a": 7.65, "b": 14.19, "gamma": 89.8}}}, "ground_state": {"method": "r²SCAN+rVV10", "program": "dft", "energy_above_hull_meV_per_atom": 2, "magnetic_order": "none"}, "notes_on_the_results": {"notes": ["Once relaxed, the slab seems to have an electric field inside, which tilts its levels from one face to the other. So its levels are unreliable, and aren't given as values.", "Relaxing forms new Ga–Se bonds of 2.45 Å in place of severed ones.", "It moves Ga atoms by up to 1.1 Å, so the values are of a face that has rearranged, and may no longer end as it was cut.", "The slab has next to no gap, because its faces have states of their own or charge passes between them. Moments or a larger reconstruction could open a gap and lower the energy.", "The cut breaks 4.6 Ba–Se (3.50 to 3.87 Å) and 4.6 Ga–Se (2.38 to 2.49 Å) bonds per nm², besides 1.8 Ba–Se (3.94 to 4.13 Å) contacts, for the two new faces together.", "Another cut of this face, which the learned potential puts about as low or lower, wasn't calculated to the end or failed a check."]}, "run_times": {"this_property": ["The learned potential PET-OMat, first guess at the structure, which DFT may not use (24 atoms): 14 s on 4 vCPUs (AMD EPYC).", "The learned potential PET-OMat, screening and relaxations of candidate slabs, 7 runs: from 1.7 min (at most 128 atoms, 1 face) to 10 min (at most 128 atoms, 12 faces) on 16 vCPUs, summing to 29 min.", "r²SCAN+rVV10 single point, 37 runs: from 11 s (48 atoms, 2 k-points, cell with vacuum) to 13 min (120 atoms, 24 k-points, cell with vacuum) on 16 vCPUs (AMD EPYC), summing to 98 min.", "r²SCAN+rVV10 relaxation in a fixed cell, 7 runs (cell with vacuum): from 70 s (48 atoms, 6 k-points, 7 steps) to 5.7 min (72 atoms, 15 k-points, 6 steps) on 16 vCPUs (AMD EPYC), summing to 17 min.", "r²SCAN+rVV10 single point with band energies, 3 runs (72 atoms, bands at 17 k-points, cell with vacuum): from 3.5 min (6 k-points) to 7.3 min (32 k-points) on 16 vCPUs (AMD EPYC), summing to 15 min.", "r²SCAN+rVV10 single point with band energies (24 atoms, 18 k-points, bands at 1 k-point): 23 s on 4 vCPUs (AMD EPYC).", "HSE06 single point with band energies (24 atoms, 18 k-points, bands at 3 k-points): 47 s on 32 vCPUs (AMD EPYC).", "HSE06 single point, 3 runs (48 atoms, cell with vacuum): from 88 s (2 k-points) to 9.3 min (6 k-points) on 16 vCPUs (AMD EPYC), summing to 12 min.", "Together these used 46 vCPU-hours.", "These runs were for 10 cuts of its faces together."]}}